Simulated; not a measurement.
{"formula": "NaMgNiAtO6", "space_group": "P312", "property": "magnetic ground state among collinear orders", "method": {"name": "r²SCAN+U (U = 2.4 eV on Ni)", "program": "dft", "known_error": "On oxides and halides with a U in our tests, it told rightly whether a magnet has a net moment or is an antiferromagnet in 158 of 184, missed measured ordered moments by 0.3 μB on average, and gave an order to 10 of 11 that really have none."}, "notes": ["The moments are spins alone, and a site's is that within a sphere whose radius is about 0.4 of its atom's shortest bond.", "The values with spin–orbit coupling rest on a further run, with no atom moved and the spins started along c. All the others leave it out.", "Nearly all the compounds of At from which the hull is built are copies of like elements' compounds, so a missing competing phase is likelier than usual.", "Spin–orbit coupling, left out unless a result names it, is strong in At. In our r²SCAN tests it raised four astatides' formation energies by 0.2 eV per At atom, lowered KAtF₄'s by as much, and narrowed the astatides' gaps by up to 0.9 eV.", "In our tests on oxides of divalent Mn or Ni, the gap in r²SCAN with a U was mostly too narrow, by up to 1.8 eV."], "caution": "Some of these results are doubtful; see the notes after them.", "structure": {"cell": {"a": 5.286, "c": 5.807}, "sites": [["Na", "1a", 0, 0, 0], ["Mg", "1b", 0, 0, 0.5], ["Ni", "1d", "1/3", "2/3", 0.5], ["At", "1f", "2/3", "1/3", 0.5], ["O", "6l", 0.3429, 0.0115, 0.6828]], "relaxed_in": "r²SCAN+U (U = 2.4 eV on Ni)", "starting_structure": "a guess, made by putting other elements into another crystal's structure, with its cell estimated from like compounds, by learned potentials and a fit to DFT's volumes"}, "values": {"magnetic_order": "antiferromagnetic", "kind_of_order_is_decided_in_this_method": true, "net_moment_μB_per_formula_unit": 0.0, "site_moments_μB": {"Ni": [1.7, -1.7], "O": [0.04, -0.04]}, "with_spin_orbit": {"sizes_of_spin_moments_μB": {"Ni": 1.7}}, "without_it_on_the_same_k_points": {"sizes_of_spin_moments_μB": {"Ni": 1.7}}, "list_of_orders": [{"order": "the ground state's order (spins opposed in 2/3 of the Ni–Ni pairs at 5.29 Å and all at 5.81 Å)", "energy_meV_per_magnetic_atom": -0.9}, {"order": "spins opposed in 2/3 of the Ni–Ni pairs at 5.29 Å and none at 5.81 Å", "energy_meV_per_magnetic_atom": -0.8}, {"order": "spins opposed in none of the Ni–Ni pairs at 5.29 Å and all at 5.81 Å", "energy_meV_per_magnetic_atom": 0.0}, {"order": "parallel spins", "energy_meV_per_magnetic_atom": 0}]}, "ground_state": {"method": "r²SCAN+U", "program": "dft", "energy_above_hull_meV_per_atom": 108}, "notes_on_the_results": {"notes": ["By their coarse meshes of k-points, the list's energies can be several meV off.", "The lowest orders that were compared lie within 1 meV per magnetic atom of each other, so in this method the crystal would order only below about 10 K, if at all, unless other pairs of spins couple more strongly.", "Spins are opposed in 2/3 of the Ni–Ni pairs at 5.29 Å and in all at 5.81 Å. The spins form alternating (101) layers, 3.6 Å apart.", "This is the lowest state found from five collinear starts. The list's distances and energies, per Ni, are from rougher runs with fewer k-points, on the structure relaxed from parallel spins. With the full k-points, and relaxed only where that promised a gain, this state lies 0.7 meV per Ni below parallel spins. Relaxing this order promised next to no gain, so its structure is the one to which the parallel start relaxed. The list leaves out the state without moments, which lies at +2355."]}}